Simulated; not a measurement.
{"formula": "Ba2Pt3IrO12", "space_group": "C2/m", "property": "electric field gradients and quadrupole couplings", "method": {"name": "r²SCAN", "program": "dft", "known_error": "These runs use the DFT code's usual PAW data, as the ground state did."}, "notes": ["The gradients are for atoms at rest. Vzz is the tensor's principal value of largest size. A coupling is the size of eQVzz/h, for the isotope's tabulated quadrupole moment Q (Stone, IAEA, INDC(NDS)-0833, 2021). A site's number counts its element's sites in the structure's order.", "Spin–orbit coupling is left out, which can move the gradients at and beside Pt and Ir. In our tests it moved some heavy elements' by next to nothing, and Bi's in Bi₂Se₃ by over half.", "The gradients are those of the magnetic state, whose order, uneven filling of the orbitals or slight distortion can give a site a gradient or an asymmetry that the structure's symmetry forbids. Where it makes a site's atoms differ, the largest is given. An NQR line leaves out the hyperfine field of that order, which would split it.", "The gradient at Ir depends on how its open d shell is filled, which spin–orbit coupling, left out here, can change. In our tests on four salts of Fe with nearly degenerate d orbitals, the splittings were mostly 1.6 to 3 times too large.", "The remaining notes are on the crystal's structure and ground state.", "Without a U, r²SCAN can turn an insulating oxide or halide with moments into a metal.", "r²SCAN can give a metal moments that are too large, or that the real one lacks, and can choose the wrong order."], "caution": "Some of these results are doubtful; see the notes after them.", "values": {"sites": {"Ba": {"Vzz_1e21_V_per_m2": -1.58, "asymmetry": 0.04, "isotope": "137Ba", "quadrupole_coupling_size_MHz": 9.0, "highest_NQR_line_MHz": 4.5}, "Pt1": {"Vzz_1e21_V_per_m2": null}, "Pt2": {"Vzz_1e21_V_per_m2": null}, "Ir": {"Vzz_1e21_V_per_m2": -33.9, "asymmetry": 0.35, "Vzz_axis": "at 71° to its shortest bond (to O)", "isotope": "191Ir", "quadrupole_coupling_size_MHz": 669, "highest_NQR_line_MHz": 341}, "O1": {"Vzz_1e21_V_per_m2": 9.4, "asymmetry": 0.1, "isotope": "17O", "quadrupole_coupling_size_MHz": 5.82, "highest_NQR_line_MHz": 1.74}, "O2": {"Vzz_1e21_V_per_m2": 9.95, "asymmetry": 0.47, "isotope": "17O", "quadrupole_coupling_size_MHz": 6.16, "highest_NQR_line_MHz": 1.78}, "O3": {"Vzz_1e21_V_per_m2": 9.34, "asymmetry": 0.12, "isotope": "17O", "quadrupole_coupling_size_MHz": 5.78, "highest_NQR_line_MHz": 1.73}, "O4": {"Vzz_1e21_V_per_m2": 10.5, "asymmetry": 0.67, "isotope": "17O", "quadrupole_coupling_size_MHz": 6.48, "highest_NQR_line_MHz": 1.81}}}, "structure": {"cell": {"a": 12.125, "b": 7.01, "c": 7.044, "beta": 124.74}, "sites": [["Ba", "4i", 0.38, 0, 0.6271], ["Pt", "2a", 0, 0, 0], ["Pt", "4e", 0.25, 0.25, 0], ["Ir", "2c", 0, 0, 0.5], ["O", "4i", 0.0819, 0, 0.3399], ["O", "4i", 0.3321, 0, 0.039], ["O", "8j", 0.1096, 0.2181, 0.6722], ["O", "8j", 0.1378, 0.1976, 0.1152]], "relaxed_in": "r²SCAN", "starting_structure": "a calculated one from the Alexandria database"}, "ground_state": {"method": "r²SCAN", "program": "dft", "energy_above_hull_meV_per_atom": 46, "magnetic_order": "ferromagnetic", "kind_of_order_is_decided_in_this_method": false}, "notes_on_the_results": {"notes": ["In 10²¹ V/m², Vzz comes out as +5.59 (asymmetry 0.36) at Pt1 and +4.49 (asymmetry 0.37) at Pt2. That isn't given as a value, since it's what is left of large parts that cancel, on which our codes have disagreed.", "By Löwdin's projections in the DFT code, Ir's d orbitals hold 6.67 electrons, and dxy + dx²−y² − (dxz + dyz)/2 − dz² is −0.62, with z along the axis of Vzz. These counts move charge from anions to cations, so they compare only between sites with like neighbours, and to about 0.03 electron. A positive imbalance makes Vzz more positive, but uneven p orbitals, which aren't counted, often outweigh it.", "The gradient at Ir is less sure than the known error says.", "At Ba, O1, O2, O3 and O4, a coarser mesh of k-points may change the gradient by up to a quarter, or by 0.04 × 10²¹ V/m² where it is small.", "The remaining notes are on the crystal's structure and ground state.", "The crystal's relaxation began in space group R-3m with 18 atoms in the primitive cell, and didn't keep that symmetry.", "The magnetic order is undecided, since the lowest states are too close to rank with confidence."]}, "run_times": {"this_property": ["r²SCAN single point with electric field gradients (18 atoms, 9×9×9 k-mesh, spin-polarised): 85 s on 16 vCPUs (Intel Xeon).", "r²SCAN single point with electric field gradients on a coarser k-mesh as a check (18 atoms, 7×7×7 k-mesh, spin-polarised): 79 s on 16 vCPUs (Intel Xeon).", "r²SCAN single point (18 atoms, 392 k-points, spin-polarised): 76 s on 16 vCPUs (AMD EPYC).", "Together these used 64 vCPU-minutes."]}}